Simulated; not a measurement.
{"formula": "Zr2NbAl", "space_group": "P4/mmm", "property": "Bader charges", "method": {"name": "r²SCAN, with Bader's analysis of the density", "program": "our DFT code", "known_error": "In our tests on over 100 crystals, our DFT code's and VASP's mean charges of an element differed by 0.01 e in the median, and by about 0.3 e at most, in perchlorates, where our DFT code's match a calculation with all the electrons."}, "notes": ["A Bader charge is not an oxidation state: in a salt it's usually smaller, and in an alloy it also counts how the atoms share the space.", "Our own script averages the atoms' charges, and gives any maximum of the density on a bond between two like atoms of a non-metal or metalloid to those atoms.", "Electrons between the atoms, as in an electride, count as an atom's unless the density has a maximum there."], "caution": "The crystal's structure or ground state is in some doubt; see the notes after the results.", "structure": {"cell": {"a": 3.508, "c": 6.484}, "sites": [["Zr", "2g", 0, 0, 0.2467], ["Nb", "1c", 0.5, 0.5, 0], ["Al", "1d", 0.5, 0.5, 0.5]], "relaxed_in": "r²SCAN", "starting_structure": "a calculated one from the Alexandria database"}, "values": {"mean_charges_e": {"Zr": 0.82, "Nb": -0.71, "Al": -0.92}, "mean_basin_volumes_Å3": {"Zr": 17.5, "Nb": 22.8, "Al": 22.0}}, "ground_state": {"method": "r²SCAN", "program": "our DFT code", "energy_above_hull_meV_per_atom": 80, "magnetic_order": "none"}, "notes_on_the_results": {"notes": ["The remaining notes are on the crystal's structure and ground state.", "Another structure of this formula, one built by analogy with a form of Ti₂NbAl, in space group Cmcm, lies 29 meV per atom below the crystal."]}, "run_times": {"this_property": ["Our DFT code, r²SCAN single point with Bader charges (4 atoms, 2,700 k-points): 31 s on 4 vCPUs (Intel Xeon)."]}}